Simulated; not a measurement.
{"formula": "La3IrBr3", "space_group": "I4_132", "property": "Bader charges", "method": {"name": "r²SCAN+rVV10, with Bader's analysis of the density", "program": "our DFT code", "known_error": "In our tests on over 100 crystals, our DFT code's and VASP's mean charges of an element differed by 0.01 e in the median, and by about 0.3 e at most, in perchlorates, where our DFT code's match a calculation with all the electrons."}, "notes": ["A Bader charge is not an oxidation state: in a salt it's usually smaller, and in an alloy it also counts how the atoms share the space.", "Our own script averages the atoms' charges, and gives any maximum of the density on a bond between two like atoms of a non-metal or metalloid to those atoms.", "Electrons between the atoms, as in an electride, count as an atom's unless the density has a maximum there.", "The values leave out spin–orbit coupling.", "The remaining notes are on the crystal's structure and ground state.", "A real form can lie above another if it is made at high pressure or temperature. DFT can also misrank two forms, as r²SCAN puts rutile above anatase, and hcp Co above bcc."], "structure": {"cell": {"a": 12.114}, "sites": [["La", "24g", 0.125, 0.111, 0.361], ["Ir", "8a", 0.125, 0.125, 0.125], ["Br", "24h", 0.125, 0.3842, 0.8658]], "relaxed_in": "r²SCAN+rVV10", "starting_structure": "a measured one from the Crystallography Open Database"}, "values": {"mean_charges_e": {"La": 1.54, "Ir": -2.27, "Br": -0.78}, "mean_basin_volumes_Å3": {"La": 23.7, "Ir": 35.1, "Br": 38.2}}, "ground_state": {"method": "r²SCAN+rVV10", "program": "our DFT code", "energy_above_hull_meV_per_atom": 6, "magnetic_order": "none"}, "notes_on_the_results": {"notes": ["The remaining notes are on the crystal's structure and ground state.", "The crystal lies 6 meV per atom above another structure of this formula, one from the Materials Project in space group I4_132 too but with its atoms arranged differently."]}, "run_times": {"this_property": ["Our DFT code, r²SCAN+rVV10 single point with Bader charges (28 atoms, 5×5×5 k-mesh): 38 s on 16 vCPUs (AMD EPYC)."]}}